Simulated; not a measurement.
{"formula": "Ca2PF", "space_group": "Pmmn", "property": "phonon spectrum", "method": {"name": "harmonic phonons by finite displacements in r²SCAN", "program": "The DFT code for the forces and phonopy 4.13 for the interpolation, with our own scripts for the force constants and sums", "known_error": "In our tests of r²SCAN on insulators without moments, the highest optical frequency at Γ, without any longitudinal shift, was typically 1.3% from the measured one (91 crystals) and the entropy at 298 K 1.2% (62), with nine in ten within about 6 and 4%, but one soft polar mode was 30% too low."}, "notes": ["The force constants are from frozen waves at 10 distinct wavevectors, on a superlattice that is at least 11 Å across.", "The LO–TO splitting is from Born charges and ε∞ found by perturbation theory with r²SCAN.", "The optical frequencies at Γ are without the shift of the longitudinal modes.", "The sums over the modes are given whether or not the crystal survives to each temperature, and leave out anharmonicity and thermal expansion.", "An instability between the calculated wavevectors could be missed, as could a weak one to a uniform strain.", "The Debye temperature is that of a Debye spectrum with the same mean frequency, and can lie far from the usual one, which rests on the sound waves.", "The dispersion's lines are in the reciprocal axes of the conventional cell, and run from Γ up to the wave that doubles the primitive cell. A point with * is interpolated, which is least sure for the lowest branches, and can make a real mode imaginary. At ζ = 0 the longitudinal modes have their shift for that direction.", "Wavevectors q are in the reciprocal axes of the conventional cell.", "The remaining notes are on the crystal's structure and ground state.", "The gap in r²SCAN is typically 20 to 30% too narrow, by our tests."], "values": {"has_imaginary_modes": false, "highest_frequency_cm-1": 391, "optical_frequencies_at_gamma_cm-1": [98, 99, 110, 122, 158, 180, 181, 193, 198, 204, 213, 222, 224, 228, 235, 238, 244, 312, 323, 332, 347], "highest_longitudinal_frequency_at_gamma_cm-1": 391, "frequencies_at_zone_boundary_cm-1": {"q = (0, 0, 1/2)": [55, 57, 60, 62, 89, 105, 128, 135, 153, 192, 199, 202, 205, 213, 222, 229, 234, 244, 267, 281, 312, 337, 347, 391], "q = (0, 1/2, 1/2)": [101, 101, 118, 118, 140, 140, 156, 156, 210, 210, 217, 217, 222, 222, 230, 230, 235, 235, 262, 262, 291, 291, 356, 356], "q = (0, 1/2, 0)": [118, 118, 119, 119, 141, 141, 153, 153, 191, 191, 210, 210, 222, 222, 228, 228, 257, 257, 260, 260, 293, 293, 353, 353], "q = (1/2, 1/2, 0)": [131, 131, 138, 138, 172, 172, 185, 185, 190, 190, 197, 197, 201, 201, 230, 230, 237, 237, 282, 282, 283, 283, 337, 337], "q = (1/2, 1/2, 1/2)": [132, 132, 144, 144, 171, 171, 174, 174, 187, 187, 200, 200, 209, 209, 230, 230, 236, 236, 282, 282, 283, 283, 337, 337], "q = (1/2, 0, 1/2)": [133, 133, 134, 134, 157, 157, 165, 165, 176, 176, 181, 181, 216, 216, 242, 242, 244, 244, 285, 285, 298, 298, 328, 328], "q = (1/2, 0, 0)": [136, 136, 136, 136, 156, 156, 161, 161, 178, 178, 190, 190, 221, 221, 226, 226, 249, 249, 271, 271, 310, 310, 328, 328]}, "dispersion_cm-1": {"(ζ, 0, 0)": {"ζ = 0": [0, 0, 0, 98, 99, 110, 122, 158, 180, 181, 193, 198, 204, 213, 222, 224, 235, 238, 244, 312, 323, 332, 347, 348], "ζ = 1/8*": [37, 42, 72, 106, 107, 128, 132, 164, 181, 184, 190, 201, 207, 210, 218, 225, 234, 244, 246, 313, 314, 324, 345, 349], "ζ = 1/4*": [75, 79, 113, 122, 138, 139, 156, 173, 182, 188, 200, 201, 202, 207, 219, 227, 231, 248, 259, 290, 309, 319, 340, 345], "ζ = 3/8*": [111, 114, 128, 141, 144, 155, 163, 175, 180, 187, 188, 195, 213, 219, 221, 228, 240, 253, 268, 277, 293, 324, 333, 333], "ζ = 1/2": [136, 136, 136, 136, 156, 156, 161, 161, 178, 178, 190, 190, 221, 221, 226, 226, 249, 249, 271, 271, 310, 310, 328, 328]}, "(0, ζ, 0)": {"ζ = 0": [0, 0, 0, 98, 100, 110, 122, 158, 180, 181, 193, 198, 204, 222, 224, 228, 235, 238, 244, 268, 323, 332, 347, 366], "ζ = 1/8*": [33, 39, 62, 105, 109, 113, 130, 158, 178, 184, 198, 206, 213, 217, 218, 227, 232, 241, 241, 268, 317, 320, 353, 369], "ζ = 1/4*": [65, 78, 112, 120, 120, 125, 134, 154, 193, 193, 200, 206, 214, 219, 224, 225, 236, 236, 254, 264, 297, 311, 353, 371], "ζ = 3/8*": [95, 108, 120, 126, 133, 136, 147, 165, 176, 199, 204, 215, 217, 221, 227, 228, 243, 246, 261, 272, 288, 298, 348, 366], "ζ = 1/2": [118, 118, 119, 119, 141, 141, 153, 153, 191, 191, 210, 210, 222, 222, 228, 228, 257, 257, 260, 260, 293, 293, 353, 353]}, "(0, 0, ζ)": {"ζ = 0": [0, 0, 0, 98, 99, 110, 122, 158, 180, 187, 193, 198, 204, 213, 222, 224, 228, 235, 244, 312, 318, 323, 347, 391], "ζ = 1/8*": [15, 15, 24, 92, 95, 115, 125, 158, 165, 193, 195, 198, 205, 213, 222, 228, 229, 235, 244, 312, 312, 328, 347, 391], "ζ = 1/4*": [30, 30, 48, 82, 85, 121, 130, 144, 156, 193, 198, 199, 205, 213, 222, 229, 235, 242, 244, 301, 312, 333, 347, 391], "ζ = 3/8*": [44, 45, 70, 72, 73, 122, 126, 134, 154, 192, 199, 201, 205, 213, 222, 229, 234, 244, 257, 289, 312, 336, 347, 391], "ζ = 1/2": [55, 57, 60, 62, 89, 105, 128, 135, 153, 192, 199, 202, 205, 213, 222, 229, 234, 244, 267, 281, 312, 337, 347, 391]}}, "density_of_states": {"bin_width_cm-1": 20, "percent_of_modes": [0, 0, 1, 1, 2, 5, 8, 8, 8, 8, 13, 14, 9, 6, 5, 2, 3, 5, 1, 0]}, "mean_frequency_cm-1": 210, "mean_frequency_by_element_cm-1": {"Ca": 189, "P": 221, "F": 241}, "debye_temperature_of_the_mean_frequency_K": 403, "widest_gap_cm-1": 0, "zero_point_energy_meV_per_atom": 39.1, "vibrational_free_energy_meV_per_atom": {"50 K": 39, "100 K": 37, "200 K": 23, "298 K": 0, "600 K": -114, "1000 K": -325}, "vibrational_entropy_J_per_K_mol_atoms": {"50 K": 1.4, "100 K": 6.9, "200 K": 18.7, "298 K": 27.3, "600 K": 43.9, "1000 K": 56.5}, "isochoric_heat_capacity_J_per_K_mol_atoms": {"50 K": 3.9, "100 K": 12.7, "200 K": 20.5, "298 K": 22.7, "600 K": 24.4, "1000 K": 24.7}, "isochoric_specific_heat_at_298_K_J_per_g_K": 0.699, "mean_on_site_force_constant_N_per_m": {"Ca": 95, "P": 96, "F": 71}, "rms_displacement_along_one_axis_at_298_K_Å": {"Ca": 0.092, "P": 0.09, "F": 0.105}, "rms_displacement_along_one_axis_at_0_K_Å": {"Ca": 0.051, "P": 0.053, "F": 0.065}, "rms_displacement_by_axis_at_298_K_Å": {"Ca": {"a": 0.094, "b": 0.09, "c": 0.093}, "P": {"a": 0.082, "b": 0.094, "c": 0.093}, "F": {"a": 0.11, "b": 0.092, "c": 0.112}}}, "structure": {"origin_choice": 2, "cell": {"a": 3.884, "b": 4.278, "c": 10.206}, "sites": [["Ca", "2a", 0.25, 0.25, 0.1112], ["Ca", "2b", 0.25, 0.75, 0.3855], ["P", "2a", 0.25, 0.25, 0.8228], ["F", "2a", 0.25, 0.25, 0.4709]], "relaxed_in": "r²SCAN", "starting_structure": "a calculated one from the Alexandria database"}, "ground_state": {"method": "r²SCAN", "program": "dft", "energy_above_hull_meV_per_atom": 23, "magnetic_order": "none"}, "notes_on_the_results": {"notes": ["The zone's boundary is listed only where a wave doubles the cell. The softest mode there has 59% of its kinetic energy on Ca, 26% on F and 15% on P, and moves the atoms mostly along a.", "The spectrum has no gap wider than 6 cm⁻¹."]}, "run_times": {"this_property": ["r²SCAN single point, 9 runs (8 atoms, 128 k-points): 12 to 18 s each on 4 vCPUs (AMD EPYC), summing to 2.3 min.", "r²SCAN single point, 40 runs: from 8 s (16 atoms, 64 k-points) to 25 s (32 atoms, 32 k-points) on 16 vCPUs (AMD EPYC), summing to 9.2 min.", "r²SCAN DFPT permittivity and Born charges with their ground state (8 atoms, 144 k-points, 540-point k-mesh for the density and further k-points of its own for the field's response): 52 s on 16 vCPUs (AMD EPYC).", "phonopy, phonon spectrum and thermal properties from given force constants (8 atoms): 2 s on 4 vCPUs (Intel Xeon).", "phonopy, phonon density of states from given force constants (8 atoms): 1 s on 4 vCPUs (Intel Xeon).", "phonopy, phonon dispersion from given force constants (8 atoms): 1 s on 4 vCPUs (Intel Xeon).", "Together these used 2.8 vCPU-hours."]}}